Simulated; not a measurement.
{"property": "XPS core-level shifts at a defect", "host": "4H-SiC", "formula": "SiC", "space_group": "P6_3mc", "defect": "Be on a site of C", "symbol": "Be_C(-2)", "charge": -2, "series": ["Core-level shifts of Be in 4H-SiC", "Core-level shifts of the host's atoms around a guest on a site of C in 4H-SiC"], "method": "Every value is calculated by DFT, and not measured, in the plane-wave PAW program VASP 6.6.1. The cell has 160 sites, on a lattice from r²SCAN in our DFT code, with one mean-value k-point, a cutoff of 410 eV and the PAW files Be_GW, C and Si_GW. The start is the lowest state of this charge in an earlier search of many sites, shapes and spins, in r²SCAN and HSE06. Its relaxation is in the meta-GGA r²SCAN, as a closed shell. That state's bonds, charges and core levels are used to choose at most three atoms, within 5.5 Å of the defect. On that structure, r²SCAN, the screened hybrid HSE06 and the GGA PBEsol give each one's binding energy as the difference of two total energies (ΔSCF), without and with a whole core hole. Its electron leaves the cell, the valence electrons relax, and the atoms and the other core electrons are held. The hole has no spin, and there is no spin–orbit coupling. Such an energy holds a constant of the PAW file, so only its shift is given, from a reference in the same supercell. Our own code aligns each cell with the perfect one by its far atoms' core levels, and takes out the potential of a charged defect's images, as Kumagai and Oba's point charges (Phys. Rev. B 89, 195205) in the crystal's calculated static permittivity. Bader charges are from critic2, with the smooth valence density summed in the whole density's basins, so they can differ from all-electron ones. The warm-ups start from neutral atoms' density, which in a charged cell draws a harmless warning from VASP's mixer (BRMIX).", "definitions": "A positive shift is to a higher binding energy. It's that between two peaks of one sample, with one Fermi level, in the limit of few defects. A defect that moves the Fermi level also moves all the peaks together, which isn't counted. A charged defect's own potential is counted, with no screening by free carriers or by a nearby defect of the other sign. The initial-state part is from the Kohn–Sham core level in the ground state, and the screening part is the rest, which is negative where the electrons screen the hole better than at the reference. The final state is the one that an SCF with a closed shell reached, and there are no satellites, widths or intensities. Few atoms lie beside a dilute defect, so a shift doesn't show that its peak could be seen. A small v is a vacancy.", "lab_check": "This method missed its lab check, whose mark was a mean miss of 25%. On 36 shifts of a host's atom with one or two known bonds changed, r²SCAN's mean miss was 0.63 eV, or 56% of the measured shifts' mean size (59% in HSE06 and 52% in PBEsol). Of the 34 that were measured at 0.3 eV or more, it gave 33 the right sign and 1 almost no shift, but it gave the smaller shift of Si–H in silicon the wrong sign. All are lines of O, C, Si, Ge or As, so no metal's line was checked, and none was measured at a lone defect in a bulk crystal. They are of the same bond at a surface, at an interface or in a film, where its strain, screening and charge differ. Our shift was too large in 13 of the 14 where our defect was charged (mostly O–H), and too small in 15 of the 22 where it was neutral. On 6 shifts between two forms of a guest, mostly in heavily doped or implanted samples, r²SCAN's mean miss was 2.55 eV (89%), with every sign right. Most of that miss is from two shifts in SiO₂ between forms of opposite charge, which it made about 2.5 times too large.", "known_error": "In our tests in r²SCAN, a cell about twice as large moved 35 shifts at 16 charged defects by a mean 0.02 eV (1.5% of their mean size) and at most 0.08, and 12 shifts at 6 neutral ones by a mean 0.04 eV (6%) and at most 0.15, at a deep defect in silicon. A cutoff of 600 eV with harder PAW files for the light elements moved 20 shifts by a mean 0.01 eV (0.7%). Like atoms' core levels in the perfect cells differ by up to 0.04 eV, and mostly by under 0.01, so a shift of under 0.1 eV means little. Searching 47 defects again, with three times the random moves, found a state that was over 0.1 eV lower at 5 of their 154 stable charges (3%), all in oxides.", "notes": ["In the search for starts, the same atoms had a lower state as another defect, so this one is metastable.", "For Be 1s, r²SCAN's initial-state shifts are rough, and so are its screening parts. The whole shifts aren't affected.", "In our tests on a few gas molecules, the frozen core of this PAW file for Si made Si 2p shifts about 10% larger than all-electron ΔSCF's in PySCF with bonds to F or Cl, and about 20% with bonds to O."], "lines": [{"line": "Be 1s", "atom": "Be1", "which": "the defect's own Be", "neighbours_in_r²SCAN": "4 Si at 1.95 Å", "Bader_charge_in_r²SCAN_e": 1.3, "against": "the line of Be_Si(-2) in the same crystal", "shift_eV": {"r²SCAN": -4.17, "HSE06": -4.15, "PBEsol": -3.71}, "agreement_between_methods": "The three methods agree on the sign. They span 0.46 eV, or 11% of their mean size.", "alignment_and_images_included_in_r²SCAN_eV": 0.06, "reference_sites_in_r²SCAN": [{"neighbours": "4 C at 1.90 to 1.91 Å", "Bader_charge_e": 1.64}]}, {"line": "Si 2p", "atom": "Si2", "which": "the Si whose bonds the defect changes most, or one of several such, which is on or near a site of its own, 1.9 Å from the nearest part of the defect", "neighbours_in_r²SCAN": "3 C at 1.91 to 1.92 Å and 1 Be at 1.95 Å", "Bader_charge_in_r²SCAN_e": 1.43, "against": "the line of Si on the same kind of site in the perfect crystal", "shift_eV": {"r²SCAN": -2.26, "HSE06": -2.25, "PBEsol": -2.09}, "shift_from_the_mean_line_of_all_its_sites_eV": {"r²SCAN": -2.24, "HSE06": -2.23, "PBEsol": -2.07}, "agreement_between_methods": "The three methods agree on the sign. They span 0.17 eV, or 8% of their mean size.", "parts_in_r²SCAN_eV": {"initial_state": -2.03, "screening": -0.23}, "alignment_and_images_included_in_r²SCAN_eV": -0.67, "reference_sites_in_r²SCAN": [{"share": 0.5, "neighbours": "4 C at 1.88 to 1.89 Å", "Bader_charge_e": 2.74, "shift_from_the_mean_eV": -0.02}, {"is_this_atom's": true, "share": 0.5, "neighbours": "4 C at 1.89 to 1.90 Å", "Bader_charge_e": 2.73, "shift_from_the_mean_eV": 0.02}]}, {"line": "C 1s", "atom": "C7", "which": "of the C at and around the defect, the one with the largest initial-state shift, which is on or near a site of its own, 3.1 Å from the nearest part of the defect", "neighbours_in_r²SCAN": "4 Si at 1.84 to 1.91 Å", "Bader_charge_in_r²SCAN_e": -2.75, "against": "the line of C on the same kind of site in the perfect crystal", "shift_eV": {"r²SCAN": -0.98, "HSE06": -0.99, "PBEsol": -0.95}, "shift_from_the_mean_line_of_all_its_sites_eV": {"r²SCAN": -0.96, "HSE06": -0.97, "PBEsol": -0.92}, "agreement_between_methods": "The three methods agree on the sign. They span 0.04 eV, or 4% of their mean size.", "parts_in_r²SCAN_eV": {"initial_state": -0.94, "screening": -0.04}, "alignment_and_images_included_in_r²SCAN_eV": -0.64, "reference_sites_in_r²SCAN": [{"share": 0.5, "neighbours": "4 Si at 1.88 to 1.90 Å", "Bader_charge_e": -2.73, "shift_from_the_mean_eV": -0.03}, {"is_this_atom's": true, "share": 0.5, "neighbours": "4 Si at 1.89 Å", "Bader_charge_e": -2.73, "shift_from_the_mean_eV": 0.03}]}], "structure_in_r²SCAN": {"shape": "One Be lies on a 4-fold site of C, with 4 Si at 1.95 Å. The site of C that holds Be is of kind 2 of 2, which has 4 Si at 1.89 Å in the perfect crystal.", "largest_force_eV_per_Å": 0.02, "triplet_above_the_closed_shell_at_this_structure_and_k_point_eV": 1.75, "nearest_and_most_shifted_atoms": {"columns": "atom, x, y and z (Å from the defect's middle), Bader charge (e), and initial-state shift (eV; Be 1s, C 1s and Si 2p) from its own site in the perfect crystal, or for one of the defect's own atoms from its reference", "rows": ["Si2 -0.002 1.839 0.638 +1.43 -2.03", "Si3 1.594 -0.920 0.638 +1.44 -2.02", "Si4 -1.597 -0.921 0.635 +1.44 -1.99", "Si5 -0.001 -0.002 -1.951 +1.47 -1.94", "Si6 -0.001 -0.001 3.084 +2.71 -0.68", "C7 -1.568 2.715 -0.011 -2.75 -0.94", "C8 1.570 -2.714 -0.012 -2.75 -0.94", "C9 -0.001 1.820 2.561 -2.74 -0.91", "C10 -1.579 -0.911 2.559 -2.74 -0.89", "C11 1.577 -0.909 2.561 -2.74 -0.90", "C12 1.570 2.722 -0.009 -2.75 -0.91", "C13 3.144 -0.001 -0.009 -2.75 -0.91", "C14 -1.574 -2.722 -0.015 -2.75 -0.91", "C15 -3.145 -0.004 -0.015 -2.75 -0.91", "C16 1.567 0.902 -2.581 -2.74 -0.89"]}, "references": {"Be_Si(-2)": "One Be lies on a 4-fold site of Si, with 4 C at 1.90 to 1.91 Å. The site of Si that holds Be is of kind 2 of 2, which has 4 C at 1.89 to 1.90 Å in the perfect crystal."}, "primitive_cell_Å": ["3.0779 0.0000 0.0000", "-1.5390 2.6655 0.0000", "0.0000 0.0000 10.0772"], "supercell_matrix": [[0, 4, 0], [2, -1, -1], [-5, -2, 0]], "nearest_image_Å": 12.3}, "run_times": ["r²SCAN relaxation in VASP, with core levels and a triplet's single point, 2 runs (160 atoms): 319 to 433 s each on 16 vCPUs (AMD EPYC).", "r²SCAN relaxation of the perfect cell in VASP, with core levels and Bader charges (160 atoms): 369 s on 16 vCPUs (AMD EPYC).", "r²SCAN single point in VASP, and its Bader charges in critic2, 3 runs (160 atoms): 214 to 228 s each on 16 vCPUs (AMD EPYC, Intel Xeon).", "r²SCAN single points without a core hole and with each, in VASP, from a semilocal warm-up, 4 runs (160 atoms): 379 to 752 s each on 16 vCPUs (AMD EPYC).", "HSE06 single point without a core hole, in VASP, from a semilocal warm-up, 3 runs (160 atoms): 555 to 651 s each on 16 vCPUs (AMD EPYC).", "HSE06 single point with a core hole, in VASP, from a semilocal warm-up, 8 runs (160 atoms): 361 to 755 s each on 16 vCPUs (AMD EPYC).", "PBEsol single points without a core hole and with each, in VASP, from a semilocal warm-up, 4 runs (160 atoms): 191 to 345 s each on 16 vCPUs (AMD EPYC, Intel Xeon).", "PBEsol single point without a core hole, in VASP, from a semilocal warm-up (160 atoms): 72 s on 16 vCPUs (AMD EPYC)."]}